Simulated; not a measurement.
{"formula": "BaRh2SnSb", "space_group": "P4/nmm", "property": "orbital make-up of the electronic states", "method": {"name": "r²SCAN, with Löwdin's projections of the states", "program": "our DFT code", "known_error": "In our tests on 61 crystals, our DFT code and VASP agreed within 0.05 eV on a centre and 1 point on a share nine times in ten, but another choice of orbitals often changes a share by 10 to 60% of itself, and typically moves a centre by 0.1 eV, or by 0.3 for an early metal's d and 0.7 for a metal's p."}, "notes": ["Our DFT code projects the states on free atoms' orbitals, made orthogonal by Löwdin's method, and our own script averages over energy, so counts and shares are approximate.", "A shell's centre is the mean energy of the middle 80% of its filled states, over all its element's atoms, and its marks are the means around their 10% and 90% points. Its count includes its share of the bonds, so a formally empty shell has one too.", "Energies are from the Fermi level, and states are counted down to −12 eV, or −17 for Ba 5p, Sn 5s, Sn 5p, Sb 5s and Sb 5p. A shell may have gaps between its marks, so its centre is a mean and needn't be a level. Weight in a distant band can pull a mark far out, and the centre too.", "Densities of states are of both spins, and are converged to about 5%, except beside narrow peaks and in dips. Those at the Fermi level are averaged over about 0.1 eV, so beside a steep edge they take in its tail.", "The rest of the states lies in shells that aren't named, such as most elements' outer s, or in no orbital, as between the atoms. Most metals' empty p shells aren't projected on, so their neighbours' counts and shares take in part of that weight.", "The empty d shell of Ba is projected on for the shares, and not for the counts.", "The d shell of Ba is wide enough to take in part of the neighbours' states, so its weight at the Fermi level can be too high.", "These states are calculated without spin–orbit coupling, which would split Ba 5p, Sb 5p and Sn 5p.", "The remaining notes are on the crystal's structure and ground state.", "The magnetic orders were compared without spin–orbit coupling, which is strong on Rh, and can change which is lowest."], "caution": "The crystal's structure or ground state is in some doubt; see the notes after the results.", "values": {"filled_shells": {"Ba 5p": {"electrons_per_atom": 6.0, "centre_eV": -13.29, "lower_mark_eV": -13.5, "upper_mark_eV": -12.1}, "Rh 4d": {"electrons_per_atom": 8.6, "centre_eV": -2.32, "lower_mark_eV": -4.1, "upper_mark_eV": -1.0}, "Sn 5s": {"electrons_per_atom": 1.5, "centre_eV": -7.52, "lower_mark_eV": -9.2, "upper_mark_eV": -3.0}, "Sn 5p": {"electrons_per_atom": 2.7, "centre_eV": -2.91, "lower_mark_eV": null, "upper_mark_eV": -0.4}, "Sb 5s": {"electrons_per_atom": 1.6, "centre_eV": -9.97, "lower_mark_eV": -10.8, "upper_mark_eV": -6.5}, "Sb 5p": {"electrons_per_atom": 3.6, "centre_eV": -3.57, "lower_mark_eV": -4.9, "upper_mark_eV": -0.8}}, "states_at_the_fermi_level_per_eV_per_atom": 0.75, "mean_states_per_eV_per_atom_in_ranges_from_the_fermi_level": {"−1.5 to 0 eV": 0.67, "−0.3 to 0 eV": 0.72, "0 to 0.3 eV": 0.75, "0 to 1.5 eV": 0.51}, "shares_at_the_fermi_level_percent": {"Rh 4d": 42, "Sn 5p": 18, "Ba 5d": 17, "Sb 5p": 13, "Sb 5s": 1, "Sn 5s": 1, "the rest": 6}, "states_at_the_fermi_level_per_eV_per_atom_of_its_element": {"Ba 5d": 0.64, "Rh 4d": 0.8, "Sn 5s": 0.039, "Sn 5p": 0.7, "Sb 5s": 0.054, "Sb 5p": 0.5}}, "structure": {"origin_choice": 2, "cell": {"a": 4.607, "c": 10.933}, "sites": [["Ba", "2c", 0.25, 0.25, 0.2474], ["Rh", "2a", 0.75, 0.25, 0], ["Rh", "2c", 0.25, 0.25, 0.6295], ["Sn", "2b", 0.75, 0.25, 0.5], ["Sb", "2c", 0.25, 0.25, 0.8771]], "relaxed_in": "r²SCAN", "starting_structure": "a calculated one from the Open Quantum Materials Database"}, "ground_state": {"method": "r²SCAN", "program": "our DFT code", "energy_above_hull_meV_per_atom": 29, "magnetic_order": "antiferromagnetic", "kind_of_order_is_decided_in_this_method": false}, "notes_on_the_results": {"notes": ["Part of Sn 5p lies far down, among the s bands, which pull its lower mark down to −6.8 eV, so that isn't given as a value.", "Within 1.5 eV of the Fermi level the density of states, per eV and atom and averaged over about 0.1 eV, is highest (1.03) at −1.40 eV. Within 1.5 eV of the Fermi level it is lowest (0.35) at +1.30 eV.", "The remaining notes are on the crystal's structure and ground state.", "The magnetic order is undecided, since the lowest states are too close to rank with confidence. DFT often gives a metal weak moments that the real one lacks, so this one's may not be real."]}, "run_times": {"this_property": ["Our DFT code, r²SCAN single point with density of states, 2 runs (20 atoms, 192 k-points, 588-point k-mesh for the density of states, spin-polarised): 79 to 81 s each on 16 vCPUs (AMD EPYC).", "Of these, the runs added for the analysis of the shells (methods run: r²SCAN) used 21 vCPU-minutes.", "Of these, the runs added for the analysis of the Fermi level (methods run: r²SCAN) used 22 vCPU-minutes.", "A calculation may also rest on runs that weren't added for it."]}}